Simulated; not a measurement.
{"formula": "Fe2O(PO4)", "space_group": "Pnma", "property": "relaxed structure and formation energy", "method": {"name": "r²SCAN+U (U = 2.5 eV on Fe)", "program": "dft", "known_error": "On oxides and halides with a U in our tests, it missed measured formation enthalpies by 0.03 eV per atom and volumes by 1% on average. Its competing phases and elements may have used any of our builds. Put on one zero, their energies agreed within 0.13 meV per atom in nine of ten, but about one magnetic run in fifty ended in another state."}, "notes": ["A learned potential took the relaxation's first steps, and DFT finished it. No distortion of lower symmetry was looked for, except any that an order of spins or orbitals brings, so the crystal may be unstable against one.", "The hull is built from a list of measured and predicted phases of these elements, in the same method. Most of those were relaxed by a learned potential and then loosely by DFT, which in a few left the potential's cell as it was.", "The energies of the metals with a U, and of O₂, F₂ and Cl₂, each have a shift that is fitted to measured formation enthalpies.", "A label such as Fe1 counts that element's sites, in the structure's order.", "The formation energy is relative to Fe's fitted energy, black P (measured enthalpies usually start from red P or else from white P, which lies higher) and O₂'s fitted energy.", "In our tests on oxides, the gap in r²SCAN with a U missed measured ones by 0.5 eV on average, and was about as often too wide as too narrow.", "r²SCAN+U can choose the wrong magnetic order, or give one to a crystal that really has none."], "caution": "Some of these results are doubtful; see the notes after them.", "values": {"formation_energy_eV_per_atom": -2.077, "energy_above_hull_meV_per_atom": 1, "band_gap_eV": 1.41, "gap_is_direct": false, "least_direct_gap_eV": 1.42, "density_g_per_cm3": 4.13, "volume_Å3_per_atom": 11.2, "magnetic_order": "antiferromagnetic", "kind_of_order_is_decided_in_this_method": true, "net_moment_μB_per_formula_unit": 0.0, "dimensions_of_bonding": 3, "is_polar": false, "nearest_neighbours_Å": {"P–O": 1.52, "Fe–O": 1.88}, "neighbours": {"Fe1": "6 O (2 at 2.04, 2 at 2.14 and 2 at 2.26 Å) [FeO₆ octahedron, uneven bonds, angles 72 to 108°]", "Fe2": "6 O at 1.88 to 2.24 Å [FeO₆ octahedron, uneven bonds, angles 70 to 98°]", "P": "4 O (1 at 1.52, 2 at 1.54 and 1 at 1.55 Å)", "O1": "1 P at 1.52 Å and 1 Fe at 1.92 Å (P–O–Fe 147°)", "O2": "1 P at 1.55 Å and 3 Fe (1 at 2.20 and 2 at 2.26 Å)", "O3": "4 Fe (1 at 1.88, 2 at 2.04 and 1 at 2.24 Å)", "O4": "1 P at 1.54 Å and 2 Fe at 2.01 and 2.14 Å"}, "shortest_distances_of_other_pairs_Å": {"Fe–Fe": 2.94}, "lowest_mixture_of_other_formulas": [{"formula": "Fe3(PO4)2", "space_group": "P2_1/c", "share_of_atoms": 0.406, "formation_energy_eV_per_atom": -2.156, "structure_is_from": "the Materials Project"}, {"formula": "Fe7(PO4)6", "space_group": "P-1", "share_of_atoms": 0.385, "formation_energy_eV_per_atom": -2.199, "structure_is_from": "the Materials Project"}, {"formula": "Fe2O3", "space_group": "R-3c", "share_of_atoms": 0.208, "formation_energy_eV_per_atom": -1.703, "structure_is_from": "the Materials Project"}], "energy_above_that_mixture_meV_per_atom": 1}, "measured": ["The measured magnetic order is antiferromagnetic, in a C-type pattern (quoted by Zhang et al., arXiv:2310.13271, 2023).", "The measured ordered moment of its Fe atoms is 4.22 μB, the larger of two iron sites, at 12.1 K (quoted by Guo et al., arXiv:2207.07592, 2022).", "The measured Néel temperature is 250 K (quoted by Zhang et al., arXiv:2310.13271, 2023).", "A real order can be non-collinear, or repeat over a longer distance than any of the few arrangements that are calculated.", "An ordered moment that is measured by neutrons includes the orbital part, and in an antiferromagnet is lowered by zero-point fluctuations of the spins, while a calculated one is the spin within a sphere.", "Measured: density 4.18 g/cm³ (single crystal, direct density measurement).", "Measured: density 4.039 g/cm³ (α, single crystal).", "Measured on Fe2PO5 (I41/amd): volume 11.08 Å³/atom (293 K, diffraction)."], "structure": {"cell": {"a": 7.473, "b": 6.427, "c": 7.461}, "sites": [["Fe", "4a", 0, 0, 0], ["Fe", "4c", 0.1612, 0.25, 0.2883], ["P", "4c", 0.3782, 0.25, 0.8726], ["O", "4c", 0.0509, 0.25, 0.5211], ["O", "4c", 0.213, 0.25, 0.9983], ["O", "4c", 0.4019, 0.25, 0.3629], ["O", "8d", 0.1328, 0.5583, 0.249]], "relaxed_in": "r²SCAN+U (U = 2.5 eV on Fe)", "before_relaxation": {"source": "a calculated one from the Open Quantum Materials Database", "space_group": "Pnma", "cell": {"a": 7.348, "b": 6.46, "c": 7.453}, "sites": [["Fe", "4a", 0, 0, 0], ["Fe", "4c", 0.1509, 0.25, 0.2831], ["P", "4c", 0.3786, 0.25, 0.8703], ["O", "4c", 0.0549, 0.25, 0.5222], ["O", "4c", 0.2097, 0.25, 0.9962], ["O", "4c", 0.4003, 0.25, 0.3576], ["O", "8d", 0.1331, 0.5589, 0.2462]]}}, "notes_on_the_results": {"notes": ["Through its 6 O, Fe1 shares faces with 2 Fe, edges with 2 Fe, and corners with 2 Fe (Fe–O–Fe 119°) and 4 P. Through its 6 O, Fe2 shares faces with 2 Fe, and corners with 4 Fe (Fe–O–Fe 119 to 133°) and 4 P. Through its 4 O, P shares corners with 8 Fe.", "Another structure of this formula, one from the Materials Project in space group C2/c, lies 1 meV per atom above the crystal, which counts as a tie, and has nearly the same volume.", "The relaxed crystal is itself among the listed phases, one from the Materials Project, and the Materials Project or the COD lists a sample in its space group.", "Occupations of the d shells' natural orbitals, out of 1 for each spin, with U = 2.5 eV on Fe: Fe1, majority 1.00 × 3, 0.99, 0.98 and minority 0.97, 0.14, 0.07, 0.04, 0.03; Fe2, majority 1.00 × 3, 0.99 × 2 and minority 0.25, 0.19, 0.13 × 2, 0.08.", "The electrons with a U may settle in several states, and this is the lowest that a search found in this cell.", "The band gap is indirect, from Γ to a point near k = (0.5, 0.33, 0.5). The least direct gap lies at Γ. Here k is in the reciprocal axes of the conventional cell."]}, "run_times": {"relaxation_and_ground_state": ["The learned potential PET-OMat, first guess at the structure, which DFT may not use (32 atoms): 13 s on 4 vCPUs (AMD EPYC).", "r²SCAN+U single point, 39 runs (spin-polarised): from 8 s (32 atoms, 3×3×3 k-mesh, light settings) to 39 s (32 atoms, 120 k-points) on 16 vCPUs (AMD EPYC), summing to 12 min.", "r²SCAN+U single point, 7 runs (32 atoms, spin-polarised): from 24 s to 44 s (both of those: 3×3×3 k-mesh, light settings) on 4 vCPUs (AMD EPYC), summing to 3.7 min.", "r²SCAN+U search for the lowest filling of the orbitals, 2 runs (32 atoms, 8 k-points, spin-polarised, light settings): 38 s to 4.4 min each on 4 vCPUs (AMD EPYC).", "r²SCAN+U relaxation, 2 runs (32 atoms, 36 k-points, spin-polarised): 33 s (8 steps) and 44 s (7 steps) on 16 vCPUs (AMD EPYC).", "r²SCAN+U single point (32 atoms, 3×3×3 k-mesh, light settings): 32 s on 4 vCPUs (AMD EPYC).", "r²SCAN+U single point with band energies, 2 runs (32 atoms, 120 k-points, spin-polarised): 48 s (bands at 29 k-points) and 54 s (bands at 75 k-points) on 16 vCPUs (AMD EPYC).", "Together these used 4.7 vCPU-hours."]}}